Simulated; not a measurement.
{"formula": "MgAs2O6", "space_group": "P-31m", "property": "large polarons", "method": {"name": "r²SCAN, by Fröhlich's model and Feynman's solution of it, from the band masses, the Born charges and the vibrations at Γ", "program": "dft", "known_error": "In our tests on six simple semiconductors and halides, the electrons' coupling lay within 20% of the value that follows from measurements in five (listed by Devreese, arXiv:cond-mat/0004497) and was half of it in CuCl (whose measured phonon we took from memory), and holes, edges of d or f bands and compounds of Pb, Bi or Po weren't tested."}, "notes": ["Spin–orbit coupling is left out. Where an edge is made of the levels of As, other than s levels, it can change that carrier's mass severalfold, and the other values change with the mass.", "Masses are in electron masses, at the polar phonons' energy from each band edge, and α is the Fröhlich coupling. The model leaves out short-range forces, which can trap a carrier whatever its α.", "Here k is in the reciprocal vectors of the cell that is given.", "The remaining notes are on the crystal's structure and ground state.", "The gap in r²SCAN is typically 20 to 30% too narrow, by our tests."], "caution": "Some of these results are doubtful; see the notes after them.", "values": {"electron_frohlich_coupling": 1.55, "electron_polaron_binding_meV": 130, "electron_polaron_mass_m_e": 0.53, "hole_frohlich_coupling": null, "hole_polaron_binding_meV": null, "hole_polaron_mass_m_e": null, "mean_longitudinal_polar_phonon_meV": 82}, "structure": {"cell": {"a": 4.772, "c": 4.546}, "sites": [["Mg", "1a", 0, 0, 0], ["As", "2d", "1/3", "2/3", 0.5], ["O", "6k", 0.3631, 0, 0.2774]], "relaxed_in": "r²SCAN", "starting_structure": "a calculated one, made by putting other elements into a structure from the Materials Project or the Crystallography Open Database and relaxing it with the learned potential PET-OMat"}, "ground_state": {"method": "r²SCAN", "program": "dft", "energy_above_hull_meV_per_atom": 0, "magnetic_order": "none"}, "notes_on_the_results": {"notes": ["ε∞ is 3.45 and ε₀ is 9.89, and 1/ε∞ − 1/ε₀, as a mean over directions, is 0.189. The longitudinal polar modes that screen most lie between 53 and 98 meV.", "Electrons, at Γ: the conductivity mass is 0.39, and α uses ⟨√m⟩² = 0.40. Summed over the polar modes, α is 1.55, and with a mean phonon of 82 meV the length √(ħ/2mω) is 10.8 Å. The polaron is bound by 130 meV, and its mass is 0.53.", "Holes, at a point near k = (0.3, 0, 0): the conductivity mass is 3.4, and α uses ⟨√m⟩² = 4.6. Summed over the polar modes, α is 5.14, and with a mean phonon of 84 meV the length √(ħ/2mω) is 3.2 Å. The polaron is bound by 464 meV, and its mass is 61. With the band's anisotropy, the coupling is taken to add to the polaron's mass as α = 7.29 would in a round band. By direction and band, the masses run from about 1.4 to 17 or more, so one mass stands for them only roughly. The polaron's mass is unsure, since at so strong a coupling it rises steeply with any error in α, and the carrier may trap itself. None of these numbers for the holes counts as a value, since in r²SCAN another valley at a point near k = (0.33, 0.33, 0.29), or a flat stretch of the band, lies within 0.05 eV of their edge, and the model leaves that out.", "The remaining notes are on the crystal's structure and ground state.", "Learned potentials relaxed some other structures of this formula and put them higher, and DFT didn't calculate them, so one may still be lower."]}, "run_times": {"this_property": ["r²SCAN DFPT Γ-point phonons, permittivity and Born charges with their ground state (9 atoms, 5×5×5 k-mesh, further k-points of its own for the field's response): 14 s on 16 vCPUs (AMD EPYC).", "r²SCAN single point with band energies, 6 runs (9 atoms, 5×5×5 k-mesh): from 4 s (bands at 1 k-point) to 9 s (bands at 204 k-points) on 4 vCPUs (AMD EPYC), summing to 36 s.", "Together these used 6.1 vCPU-minutes."]}}